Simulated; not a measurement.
{"formula": "CsHfPS5", "space_group": "P-1", "property": "electric field gradients and quadrupole couplings", "method": {"name": "r²SCAN+rVV10", "program": "dft", "known_error": "In our tests on 74 crystals, 83 quadrupole couplings of various elements lay typically 10% from the measured ones, and within 25% four times in five, though small ones can be far off."}, "notes": ["The gradients are for atoms at rest. Vzz is the tensor's principal value of largest size. A coupling is the size of eQVzz/h, for the isotope's tabulated quadrupole moment Q (Stone, IAEA, INDC(NDS)-0833, 2021). A site's number counts its element's sites in the structure's order.", "Spin–orbit coupling is left out, which can move the gradients at and beside Hf. In our tests it moved some heavy elements' by next to nothing, and Bi's in Bi₂Se₃ by over half.", "The remaining notes are on the crystal's structure and ground state.", "The gap in r²SCAN+rVV10 is typically 20 to 30% too narrow, by our tests."], "caution": "The crystal's structure or ground state is in some doubt; see the notes after the results.", "values": {"sites": {"Cs": {"Vzz_1e21_V_per_m2": -2.28, "asymmetry": 0.37, "isotope": "133Cs", "quadrupole_coupling_size_MHz": 0.19, "highest_NQR_line_MHz": 0.04}, "Hf": {"Vzz_1e21_V_per_m2": 7.77, "asymmetry": 0.73, "isotope": "177Hf", "quadrupole_coupling_size_MHz": 633, "highest_NQR_line_MHz": 128}, "P": {"Vzz_1e21_V_per_m2": -3.11, "asymmetry": 0.71}, "S1": {"Vzz_1e21_V_per_m2": 14.6, "asymmetry": 0.18, "Vzz_axis": "towards a neighbouring P", "isotope": "33S", "quadrupole_coupling_size_MHz": 24.4, "highest_NQR_line_MHz": 12.3}, "S2": {"Vzz_1e21_V_per_m2": 1.79, "asymmetry": 0.2, "Vzz_axis": "at 76° to its shortest bond (to Hf)", "isotope": "33S", "quadrupole_coupling_size_MHz": 3.0, "highest_NQR_line_MHz": 1.51}, "S3": {"Vzz_1e21_V_per_m2": 18.4, "asymmetry": 0.04, "Vzz_axis": "towards a neighbouring P", "isotope": "33S", "quadrupole_coupling_size_MHz": 30.9, "highest_NQR_line_MHz": 15.4}, "S4": {"Vzz_1e21_V_per_m2": 16.8, "asymmetry": 0.22, "Vzz_axis": "towards a neighbouring P", "isotope": "33S", "quadrupole_coupling_size_MHz": 28.2, "highest_NQR_line_MHz": 14.2}, "S5": {"Vzz_1e21_V_per_m2": 16.6, "asymmetry": 0.28, "Vzz_axis": "towards a neighbouring P", "isotope": "33S", "quadrupole_coupling_size_MHz": 27.9, "highest_NQR_line_MHz": 14.1}}}, "structure": {"cell": {"a": 6.652, "b": 7.446, "c": 9.2, "alpha": 104.35, "beta": 98.03, "gamma": 91.83}, "sites": [["Cs", "2i", 0.238, 0.1717, 0.4891], ["Hf", "2i", -0.0013, 0.2265, 0.0014], ["P", "2i", 0.218, 0.5903, 0.2697], ["S", "2i", 0.0921, 0.4484, 0.8251], ["S", "2i", 0.1617, 0.9647, 0.8624], ["S", "2i", 0.2581, 0.6652, 0.4937], ["S", "2i", 0.3335, 0.3423, 0.1752], ["S", "2i", 0.3358, 0.7871, 0.1755]], "relaxed_in": "r²SCAN+rVV10", "starting_structure": "a guess, made by putting other elements into another crystal's structure, and relaxing or resizing it with learned potentials"}, "ground_state": {"method": "r²SCAN+rVV10", "program": "dft", "energy_above_hull_meV_per_atom": 0, "magnetic_order": "none"}, "notes_on_the_results": {"notes": ["By Löwdin's projections, S3's p orbital along the axis of Vzz holds 1.16 electrons, and the two across it 1.69 each on average; S4's p orbital along the axis of Vzz holds 1.19 electrons, and the two across it 1.66 each on average; S5's p orbital along the axis of Vzz holds 1.20 electrons, and the two across it 1.67 each on average. These counts move charge from anions to cations, so they compare only between sites with like neighbours, and to about 0.03 electron. In our tests such counts followed large changes of a gradient, but not always those of about 10%.", "The remaining notes are on the crystal's structure and ground state.", "The crystal's relaxation moved far from the starting structure."]}, "run_times": {"this_property": ["r²SCAN+rVV10 single point with electric field gradients (16 atoms, 96 k-points): 27 s on 16 vCPUs (Intel Xeon).", "r²SCAN+rVV10 single point (16 atoms, 96 k-points): 30 s on 16 vCPUs (Intel Xeon).", "Together these used 15 vCPU-minutes."]}}